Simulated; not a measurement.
{"formula": "K2PtPaO6", "space_group": "Fm-3m", "property": "electric field gradients and quadrupole couplings", "method": {"name": "r²SCAN", "program": "dft", "known_error": "In our tests on 74 crystals, 83 quadrupole couplings of various elements lay typically 10% from the measured ones, and within 25% four times in five, though small ones can be far off."}, "notes": ["The gradients are for atoms at rest. Vzz is the tensor's principal value of largest size. A coupling is the size of eQVzz/h, for the isotope's tabulated quadrupole moment Q (Stone, IAEA, INDC(NDS)-0833, 2021).", "Spin–orbit coupling is left out, which can move the gradients at and beside Pt and Pa. In our tests it moved some heavy elements' by next to nothing, and Bi's in Bi₂Se₃ by over half.", "The remaining notes are on the crystal's structure and ground state.", "Few compounds of Pa have been made, so a missing competing phase is likelier than usual."], "structure": {"cell": {"a": 8.253}, "sites": [["K", "8c", 0.25, 0.25, 0.25], ["Pt", "4a", 0, 0, 0], ["Pa", "4b", 0.5, 0.5, 0.5], ["O", "24e", 0.2393, 0, 0]], "relaxed_in": "r²SCAN", "starting_structure": "a calculated one from the Alexandria database"}, "values": {"sites": {"K": {"Vzz_1e21_V_per_m2": 0.0}, "Pt": {"Vzz_1e21_V_per_m2": 0.0}, "Pa": {"Vzz_1e21_V_per_m2": 0.0}, "O": {"Vzz_1e21_V_per_m2": 10.2, "asymmetry": 0.0, "Vzz_axis": "along ⟨100⟩ (along its bonds to Pa and Pt)", "isotope": "17O", "quadrupole_coupling_size_MHz": 6.34, "highest_NQR_line_MHz": 1.9}}}, "ground_state": {"method": "r²SCAN", "program": "dft", "energy_above_hull_meV_per_atom": 12, "magnetic_order": "none"}, "notes_on_the_results": {"notes": ["Among the atoms of O, Vzz lies along 3 different directions.", "By Löwdin's projections, O's p orbital along the axis of Vzz holds 1.46 electrons, and the two across it 1.72 each on average. These counts move charge from anions to cations, so they compare only between sites with like neighbours, and to about 0.03 electron. In our tests such counts followed large changes of a gradient, but not always those of about 10%."]}, "run_times": {"this_property": ["r²SCAN single point with electric field gradients, 2 runs (10 atoms): 28 s (11×11×11 k-mesh) and 44 s (14×14×14 k-mesh) on 4 vCPUs (Intel Xeon).", "r²SCAN single point (10 atoms, 9×9×9 k-mesh): 22 s on 4 vCPUs (Intel Xeon).", "Together these used 6.3 vCPU-minutes."]}}